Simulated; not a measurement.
{"material": "amorphous In₆₂Al₁₆Ga₁₅Sn₇ oxide", "nominal_atomic_percent": {"Al": 6.31, "Ga": 5.92, "In": 24.46, "O": 60.55, "Sn": 2.76}, "how_its_cells_were_made": "The learned potential PET-MAD-S 1.6 cooled 6 melts of about 100 atoms (starting temperature 3200 to 3700 K) at 69 to 82 K/ps, with its pressure corrected to DFT's, to 45% of their starting temperature, and then to 300 K in a few ps. VASP, in r²SCAN+rVV10 without spin, then relaxed each glass's atoms and volume at 0 K. Springs kept the hot anions from pairing. So fast a quench leaves more disorder than a real glass has, and the composition may really crystallise or unmix.", "cell": "Number 2 of 6. One cell's values scatter about the glass's.", "atoms_in_the_cell": {"Al": 6, "Ga": 6, "In": 24, "O": 60, "Sn": 3}, "structure": {"method": "A learned potential's quench, last relaxed in r²SCAN+rVV10 by our DFT code.", "cubic_cell_side_angstrom": 10.799, "positions_angstrom": {"Al": [[10.05, 10.15, 7.11], [4.74, 4.74, 5.64], [4.45, 0.87, 9.29], [10.79, 7.64, 10.56], [10.19, 7.05, 7.3], [5.79, 2.06, 7.13]], "Ga": [[7.72, 2.79, 9.63], [1.46, 9.85, 2.26], [7.65, 3.75, 2.7], [6.38, 9.1, 0.09], [7.4, 10.48, 8.67], [7.85, 4.63, 7.37]], "In": [[7.17, 0.82, 1.6], [2.5, 4.74, 3.19], [5.85, 7.48, 7.92], [3.77, 10.75, 1.22], [2.75, 6.74, 7.02], [1.09, 1.49, 4.75], [8.99, 9.31, 2.53], [2.81, 2.83, 6.93], [0.41, 7.72, 4.67], [3.41, 6.7, 0.11], [6.88, 9.9, 5.5], [1.98, 3.01, 10.5], [4.74, 3.06, 1.35], [1.9, 9.6, 9.36], [4.04, 7.91, 4.02], [4.71, 1.42, 4.31], [10.33, 2.47, 8.09], [8.54, 5.93, 10.15], [4.9, 4.59, 8.89], [3.26, 9.8, 6.43], [10.49, 4.47, 5.31], [10.65, 2.37, 1.94], [8.61, 1.61, 5.01], [5.9, 6.46, 1.94]], "O": [[6.64, 1.26, 5.76], [8.32, 10.37, 7.13], [2.29, 8.44, 4.99], [3.21, 9.25, 2.51], [5.01, 10.34, 10.45], [9.1, 3.31, 6.5], [10.7, 10.27, 8.79], [4.08, 6.63, 8.9], [1.56, 3.48, 5.37], [1.4, 3.17, 8.46], [5.32, 7.61, 0.38], [8.95, 5.97, 6.54], [9.04, 7.42, 3.75], [7.0, 9.47, 1.84], [1.74, 10.41, 0.49], [4.43, 7.94, 6.47], [10.19, 2.63, 4.03], [6.41, 5.23, 6.02], [8.5, 10.4, 4.28], [10.44, 6.19, 0.64], [6.67, 2.52, 0.26], [8.82, 1.45, 9.03], [1.44, 3.75, 1.58], [2.9, 1.01, 5.68], [0.72, 6.17, 6.46], [4.88, 10.1, 4.88], [3.72, 4.83, 7.13], [8.4, 4.97, 3.97], [3.19, 0.06, 8.35], [9.96, 9.03, 0.44], [9.95, 7.14, 9.03], [9.34, 0.64, 1.66], [10.23, 8.56, 6.38], [3.6, 6.32, 2.16], [1.91, 8.56, 7.61], [5.9, 0.62, 8.22], [6.04, 4.44, 2.24], [3.65, 5.76, 4.72], [5.17, 1.06, 2.26], [7.78, 10.63, 10.48], [6.06, 7.3, 3.8], [0.43, 5.7, 3.65], [1.71, 7.75, 10.4], [3.64, 1.72, 10.77], [1.27, 0.82, 2.84], [8.94, 4.15, 9.12], [9.16, 3.96, 1.64], [0.13, 1.9, 10.62], [6.93, 8.7, 9.14], [7.91, 6.47, 1.25], [7.39, 2.1, 3.3], [0.19, 8.8, 2.93], [6.84, 5.75, 8.76], [3.79, 4.45, 10.68], [6.72, 3.26, 8.06], [4.83, 2.97, 5.8], [3.72, 3.03, 3.2], [7.19, 8.02, 6.31], [4.35, 2.48, 8.34], [10.61, 0.89, 6.38]], "Sn": [[7.57, 6.6, 4.99], [9.85, 0.15, 10.52], [9.58, 5.85, 2.38]]}}, "density": {"method": "The volume that VASP's r²SCAN+rVV10 gave after the learned potential's quench.", "known_error": "It was 4% from the measured density (root mean square) in 45 oxide glasses and dense films.", "g_per_cm3": 6.13}, "thermal_conductivity": {"method": "Calculated by the harmonic theory of Allen and Feldman, in r²SCAN+rVV10 without spin, by our plane-wave PAW DFT code. That relaxed the cell's atoms again at its volume, to 0.003 eV/Å, and found its force constants by perturbation theory, at 500 eV and Γ. They were interpolated to 4×4×4 wavevectors, with the long-ranged forces of the Born charges. A mode's diffusivity sums its couplings to the others by the heat flux, and we gave that sum's delta function a Gaussian's standard deviation of 1.1 meV, which is four spacings of the lower half of the modes. The modes have Bose–Einstein statistics, and the structure is frozen at every temperature. Anharmonicity, the long free paths of sound waves, any electrons' heat and a film's interfaces are left out.", "known_error": "It usually reads low, and it failed its check on films. For about 55 bulk oxide glasses at room temperature, it gave a median 0.8 of the measured value, and 0.65 to 1.1 for eight in ten. About a quarter of those were measured as diffusivities, which we multiplied by our own heat capacities. For 19 oxide and nitride films the median was 0.8 too, but that range was 0.5 to 1.6, and it predicted the changes between one laboratory's films no better than assuming none. In–Zn and In–Ga–Zn oxides read 0.45 to 0.75, and no oxide of Hf or Zr could be checked. Other temperatures are nearly unchecked, and the cold values can be much lower still, as Si₃N₄'s was at 100 K.", "at_300_k_w_per_m_k": 0.808, "along_x_y_and_z_at_300_k_w_per_m_k": [0.784, 0.798, 0.842], "by_temperature_w_per_m_k": {"100 K": 0.43, "150 K": 0.579, "200 K": 0.684, "250 K": 0.757, "300 K": 0.808, "400 K": 0.87, "500 K": 0.903, "600 K": 0.923}}, "dielectric_response": {"method": "Perturbation theory in r²SCAN+rVV10 by our DFT code, on a shifted 2×2×2 mesh, with the ions' part from the harmonic modes at Γ. One soft mode can dominate that part in a cell.", "known_error": "These weren't themselves checked against measurements. In 356 oxide cells both constants were a median 2% above those of a method in VASP, whose static constant erred by about 25% against measured oxides. That one was 1.6 to 1.8 times too high for five of nine films with much La or Zr, and only 0.4 to 0.6 of the four highest measured constants, those of Nb₂O₅, SrTa₂O₆, LaLuO₃ and a bismuth borate.", "electronic_dielectric_constant": 4.1, "static_dielectric_constant": 15.0, "mean_born_charges_e": {"Al": 2.84, "Ga": 2.91, "In": 3.26, "O": -2.08, "Sn": 3.99}}, "run_times": ["r²SCAN+rVV10 relaxation, perturbation theory with a field and Allen–Feldman sums in our DFT code (99 atoms): 619 s on 16 vCPUs (AMD EPYC)."]}